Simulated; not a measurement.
{"material": "amorphous Ga₀.₉Si₀.₁O₁.₅₅ on monolayer MoS₂", "family": "amorphous insulators on monolayer channels", "design": {"channel": "MoS2", "host": "Ga", "guest": "Si", "share": 0.1, "nitrogen": 0}, "what": "one cell of amorphous Ga₀.₉Si₀.₁O₁.₅₅", "formula": "Ga44O76Si5", "method": "Quenched from the melt with the learned potential PET-MAD, which also gave the vibrations, and relaxed with its cell in r²SCAN (our DFT code). The gap with vibrations is from one snapshot, so its difference from the gap at rest is noisy. A gap is at Γ. It passes over one filled level for every 20 anions, and up to as many empty ones that are spread over fewer than ten atoms. The optical permittivity is from r²SCAN in VASP.", "check_against_measurements": {"summary": "This method failed its check, against 20 barriers for holes by photoemission on MoS₂ and WS₂ of one or more layers. A change of insulator was 1.31 eV off (root mean square), where 0.5 was allowed and predicting no change gives 1.28. The values were 1.0 eV off, and the worst, one each of TiO₂ and ZnO, 2.5 eV. Three changes of channel on silica were 0.95 eV off, against 0.57. Six conduction edges by internal photoemission were from 0.4 eV too low to 1.4 eV too high. These figures are from before hydrogen was tethered to the anions in the melt. The channel's gap, which the barrier for electrons subtracts, is unchecked, as are the density, the permittivity and the bonds.", "properties": {}}, "caveats": ["By our own rule, a cell is partly crystallised if its cations' strongest Bragg peak is over half a perfect crystal's. Glassy ones have 0.15 to 0.4 of it, and some lie between.", "The hybrid's gaps of these glasses can miss those of real films by about 2 eV either way. Silica's is 9.9 eV against a measured 8.9 (Afanas'ev and Stesmans, 2000)."], "quench_ps": 15.3, "partly_crystallised": false, "density_g_cm3": 4.521, "optical_permittivity_zz": 3.109, "gap_ev": {"r2scan": 2.651, "hse06": 3.833, "dielectric_dependent_pbe0": 5.306, "dielectric_dependent_pbe0_with_vibrations": 5.077}, "cations": {"Ga": {"anions_around": 4.477, "median_bond_angstrom": 1.889}, "Si": {"anions_around": 4.0, "median_bond_angstrom": 1.634}}, "largest_force_left_ev_angstrom": 0.049, "structure_from_learned_potential": {"lattice_angstrom": [[11.751, 0.0, 0.0], [0.0, 11.751, 0.0], [0.0, 0.0, 11.751]], "sites_fractional": [["O", 0.2516, 0.4959, 0.2267], ["O", 0.4384, 0.4812, 0.814], ["O", 0.2215, 0.1281, 0.9408], ["O", 0.4338, 0.726, 0.0305], ["O", 0.393, 0.7259, 0.8091], ["O", 0.0886, 0.731, 0.5173], ["O", 0.8708, 0.0826, 0.7434], ["Ga", 0.0951, 0.8278, 0.8993], ["O", 0.252, 0.7551, 0.186], ["O", 0.4479, 0.5777, 0.2579], ["O", 0.0299, 0.1315, 0.2367], ["O", 0.4267, 0.1409, 0.4848], ["O", 0.3651, 0.9743, 0.0379], ["O", 0.442, 0.8633, 0.2633], ["Ga", 0.8883, 0.2038, 0.2905], ["O", 0.9775, 0.4765, 0.0133], ["Ga", 0.5512, 0.9854, 0.7655], ["Ga", 0.3741, 0.0078, 0.549], ["Si", 0.8629, 0.5229, 0.9646], ["Ga", 0.2456, 0.0394, 0.7952], ["O", 0.3774, 0.428, 0.4792], ["Ga", 0.8446, 0.541, 0.6643], ["Ga", 0.3872, 0.4738, 0.6546], ["Ga", 0.2831, 0.8796, 0.2977], ["Ga", 0.5105, 0.2519, 0.7793], ["Si", 0.4714, 0.2754, 0.162], ["Ga", 0.1246, 0.1712, 0.5959], ["O", 0.6092, 0.751, 0.607], ["O", 0.0116, 0.0966, 0.5199], ["Ga", 0.6027, 0.5761, 0.2729], ["Ga", 0.7472, 0.1889, 0.7398], ["Ga", 0.6433, 0.9592, 0.0041], ["O", 0.9438, 0.8877, 0.9011], ["O", 0.458, 0.261, 0.299], ["Ga", 0.7355, 0.4293, 0.4142], ["Si", 0.2373, 0.3675, 0.1767], ["Ga", 0.6042, 0.5994, 0.5731], ["O", 0.7088, 0.9098, 0.758], ["O", 0.2351, 0.8916, 0.8674], ["O", 0.7396, 0.8344, 0.0071], ["Ga", 0.1776, 0.8716, 0.5644], ["O", 0.685, 0.517, 0.6765], ["Ga", 0.249, 0.6835, 0.7438], ["O", 0.8337, 0.5131, 0.8281], ["Si", 0.7065, 0.2149, 0.4869], ["O", 0.8546, 0.046, 0.3198], ["Ga", 0.8239, 0.9768, 0.8495], ["O", 0.4767, 0.925, 0.6371], ["O", 0.6591, 0.0916, 0.4596], ["O", 0.9323, 0.8566, 0.1779], ["Ga", 0.5947, 0.8348, 0.246], ["Ga", 0.1189, 0.4434, 0.7151], ["O", 0.5994, 0.1297, 0.7253], ["Ga", 0.9357, 0.0065, 0.6153], ["Ga", 0.3755, 0.1244, 0.9681], ["O", 0.4526, 0.6081, 0.6042], ["O", 0.599, 0.9649, 0.1521], ["O", 0.3341, 0.5393, 0.9998], ["O", 0.0606, 0.7551, 0.0334], ["Ga", 0.9873, 0.9795, 0.2567], ["O", 0.8513, 0.7041, 0.6531], ["O", 0.8528, 0.4649, 0.5156], ["Ga", 0.9005, 0.8041, 0.0351], ["Ga", 0.3425, 0.6345, 0.1378], ["O", 0.6597, 0.3155, 0.8093], ["O", 0.1206, 0.9, 0.2838], ["O", 0.05, 0.6638, 0.3011], ["O", 0.1029, 0.711, 0.7907], ["Ga", 0.4419, 0.0005, 0.1715], ["Ga", 0.0092, 0.7198, 0.6561], ["O", 0.3198, 0.0431, 0.2632], ["O", 0.5808, 0.344, 0.1242], ["O", 0.7506, 0.449, 0.0046], ["O", 0.7875, 0.2305, 0.5955], ["O", 0.2429, 0.0111, 0.636], ["Ga", 0.3368, 0.1675, 0.3522], ["O", 0.0384, 0.8871, 0.6543], ["O", 0.135, 0.3379, 0.095], ["Ga", 0.9848, 0.327, 0.0579], ["O", 0.8215, 0.9234, 0.543], ["Ga", 0.3349, 0.5258, 0.3642], ["O", 0.615, 0.323, 0.493], ["O", 0.8376, 0.6517, 0.0113], ["Ga", 0.7298, 0.3709, 0.1378], ["O", 0.4681, 0.15, 0.1009], ["O", 0.1302, 0.1449, 0.7486], ["O", 0.3562, 0.3374, 0.1089], ["Ga", 0.1189, 0.2297, 0.8819], ["O", 0.4045, 0.07, 0.8143], ["Ga", 0.3846, 0.8523, 0.9435], ["O", 0.8614, 0.2872, 0.1556], ["O", 0.7223, 0.4723, 0.2588], ["Ga", 0.3324, 0.4035, 0.9148], ["O", 0.6381, 0.5587, 0.4287], ["O", 0.7304, 0.0656, 0.9359], ["Ga", 0.6741, 0.4706, 0.8358], ["O", 0.5336, 0.9029, 0.9002], ["O", 0.1888, 0.3718, 0.8432], ["O", 0.2886, 0.7764, 0.6284], ["O", 0.2451, 0.5347, 0.6903], ["O", 0.6092, 0.6013, 0.9139], ["O", 0.9907, 0.3031, 0.3742], ["O", 0.2877, 0.9114, 0.4532], ["O", 0.9772, 0.2396, 0.9332], ["Ga", 0.1089, 0.2066, 0.3487], ["Ga", 0.0888, 0.7669, 0.1927], ["O", 0.004, 0.5448, 0.675], ["Ga", 0.9992, 0.4055, 0.493], ["Ga", 0.448, 0.7672, 0.6478], ["O", 0.4204, 0.272, 0.9063], ["Ga", 0.4618, 0.2959, 0.5012], ["O", 0.2334, 0.2791, 0.283], ["O", 0.104, 0.5086, 0.4543], ["O", 0.4337, 0.3199, 0.6579], ["Ga", 0.6808, 0.6902, 0.0225], ["O", 0.2605, 0.6541, 0.4041], ["O", 0.6822, 0.8434, 0.3681], ["Si", 0.1226, 0.6378, 0.4139], ["Ga", 0.7474, 0.9734, 0.4099], ["Ga", 0.7444, 0.8216, 0.6352], ["O", 0.0772, 0.3299, 0.6124], ["O", 0.2102, 0.1744, 0.4609], ["Ga", 0.4494, 0.613, 0.9108], ["O", 0.7696, 0.2708, 0.3733], ["O", 0.6371, 0.695, 0.175]]}, "structure_after_r2scan": {"lattice_angstrom": [[11.84, 0.118, -0.157], [0.118, 11.72, -0.119], [-0.157, -0.119, 11.715]], "sites_fractional": [["O", 0.2504, 0.4958, 0.2234], ["O", 0.4372, 0.4805, 0.8114], ["O", 0.2233, 0.1336, 0.9391], ["O", 0.4345, 0.7268, 0.03], ["O", 0.3929, 0.7278, 0.8097], ["O", 0.0872, 0.7334, 0.5141], ["O", 0.8659, 0.0829, 0.7505], ["Ga", 0.0923, 0.8276, 0.8972], ["O", 0.2536, 0.7544, 0.1851], ["O", 0.4477, 0.578, 0.2566], ["O", 0.0274, 0.1305, 0.2332], ["O", 0.4227, 0.1406, 0.4868], ["O", 0.3628, 0.9737, 0.0356], ["O", 0.4433, 0.862, 0.2641], ["Ga", 0.8872, 0.2015, 0.2917], ["O", 0.9748, 0.4716, 0.0318], ["Ga", 0.5469, 0.9868, 0.769], ["Ga", 0.3696, 0.0096, 0.5499], ["Si", 0.8642, 0.5189, 0.9731], ["Ga", 0.2391, 0.0384, 0.795], ["O", 0.3785, 0.4293, 0.4746], ["Ga", 0.8483, 0.544, 0.6682], ["Ga", 0.3877, 0.4751, 0.6474], ["Ga", 0.2847, 0.8803, 0.2957], ["Ga", 0.5142, 0.2631, 0.7796], ["Si", 0.4725, 0.271, 0.1661], ["Ga", 0.1218, 0.1688, 0.5919], ["O", 0.6086, 0.7527, 0.6072], ["O", 0.0035, 0.096, 0.5232], ["Ga", 0.602, 0.5758, 0.2732], ["Ga", 0.7437, 0.1896, 0.7403], ["Ga", 0.6443, 0.959, 0.0096], ["O", 0.9393, 0.8833, 0.8989], ["O", 0.4579, 0.2547, 0.3031], ["Ga", 0.7359, 0.4299, 0.414], ["Si", 0.2383, 0.3656, 0.1762], ["Ga", 0.6055, 0.6003, 0.5749], ["O", 0.7046, 0.9125, 0.7595], ["O", 0.2286, 0.8924, 0.866], ["O", 0.7399, 0.8323, 0.0115], ["Ga", 0.1767, 0.8726, 0.5609], ["O", 0.6907, 0.5207, 0.6789], ["Ga", 0.2498, 0.6856, 0.7406], ["O", 0.8407, 0.5113, 0.8338], ["Si", 0.7071, 0.2167, 0.4854], ["O", 0.8564, 0.0439, 0.3198], ["Ga", 0.8192, 0.9781, 0.8538], ["O", 0.4737, 0.9258, 0.6372], ["O", 0.6601, 0.094, 0.454], ["O", 0.936, 0.8566, 0.1748], ["Ga", 0.5954, 0.8345, 0.2496], ["Ga", 0.123, 0.4453, 0.7108], ["O", 0.5963, 0.1314, 0.7345], ["Ga", 0.9354, 0.0095, 0.6227], ["Ga", 0.3764, 0.1242, 0.9653], ["O", 0.4557, 0.6087, 0.6067], ["O", 0.5975, 0.9624, 0.1562], ["O", 0.3394, 0.5384, 0.9992], ["O", 0.0618, 0.7521, 0.0291], ["Ga", 0.9893, 0.979, 0.257], ["O", 0.8526, 0.7072, 0.6545], ["O", 0.853, 0.4659, 0.5167], ["Ga", 0.9011, 0.8008, 0.0323], ["Ga", 0.347, 0.6371, 0.1345], ["O", 0.6621, 0.3207, 0.8093], ["O", 0.1227, 0.8997, 0.2842], ["O", 0.0528, 0.664, 0.2949], ["O", 0.1051, 0.7102, 0.7871], ["Ga", 0.4406, 0.9975, 0.1703], ["Ga", 0.0094, 0.7236, 0.6521], ["O", 0.318, 0.0415, 0.2591], ["O", 0.5811, 0.3376, 0.1311], ["O", 0.7501, 0.4482, 0.0059], ["O", 0.7841, 0.2301, 0.5989], ["O", 0.2383, 0.0137, 0.6329], ["Ga", 0.3334, 0.1642, 0.3528], ["O", 0.0405, 0.8891, 0.656], ["O", 0.1362, 0.3285, 0.0951], ["Ga", 0.9838, 0.3191, 0.0638], ["O", 0.8206, 0.926, 0.5489], ["Ga", 0.3355, 0.5272, 0.3594], ["O", 0.6153, 0.3254, 0.4893], ["O", 0.8381, 0.649, 0.0187], ["Ga", 0.7287, 0.3684, 0.1366], ["O", 0.4693, 0.1462, 0.1009], ["O", 0.124, 0.147, 0.7471], ["O", 0.3572, 0.3339, 0.1128], ["Ga", 0.118, 0.235, 0.8811], ["O", 0.3984, 0.0606, 0.8152], ["Ga", 0.3864, 0.8528, 0.9392], ["O", 0.8588, 0.2812, 0.1549], ["O", 0.722, 0.4715, 0.2587], ["Ga", 0.3338, 0.4048, 0.9094], ["O", 0.6355, 0.5581, 0.4296], ["O", 0.7315, 0.0644, 0.9484], ["Ga", 0.6813, 0.4747, 0.8359], ["O", 0.535, 0.9031, 0.9029], ["O", 0.1882, 0.3753, 0.8422], ["O", 0.288, 0.7775, 0.6274], ["O", 0.2465, 0.5354, 0.6861], ["O", 0.6102, 0.6024, 0.9136], ["O", 0.9899, 0.3055, 0.3705], ["O", 0.2885, 0.9093, 0.4523], ["O", 0.9774, 0.2407, 0.931], ["Ga", 0.1098, 0.212, 0.3406], ["Ga", 0.0913, 0.7662, 0.1895], ["O", 0.0057, 0.5456, 0.672], ["Ga", 0.9996, 0.41, 0.4908], ["Ga", 0.4468, 0.7688, 0.6467], ["O", 0.4214, 0.2716, 0.9031], ["Ga", 0.4646, 0.2954, 0.4938], ["O", 0.2352, 0.2825, 0.2866], ["O", 0.1021, 0.5106, 0.4509], ["O", 0.4389, 0.322, 0.6521], ["Ga", 0.6823, 0.6897, 0.0266], ["O", 0.2594, 0.6532, 0.4065], ["O", 0.687, 0.8433, 0.3709], ["Si", 0.1229, 0.6383, 0.4108], ["Ga", 0.7526, 0.9742, 0.411], ["Ga", 0.7425, 0.8246, 0.6353], ["O", 0.0825, 0.3313, 0.6063], ["O", 0.204, 0.1657, 0.4559], ["Ga", 0.451, 0.6122, 0.9102], ["O", 0.7719, 0.2708, 0.3757], ["O", 0.6349, 0.6929, 0.1767]]}, "run_times": ["r²SCAN and HSE06 on the channel in our DFT code, 2 runs (3 to 12 atoms): 8 to 30 s each on 16 vCPUs (AMD EPYC, Intel Xeon).", "melt, quench and vibrations of the glass with PET-MAD, 6 runs (125 atoms): 2,671 to 3,158 s each on 4 vCPUs (AMD EPYC).", "r²SCAN relaxation of the glass in our DFT code, 6 runs (125 atoms): 157 to 601 s each on 16 vCPUs (AMD EPYC, Intel Xeon).", "levels of the glass in our DFT code, once with HSE06 and twice with dielectric-dependent PBE0, 6 runs (125 atoms): 372 to 672 s each on 16 vCPUs (AMD EPYC).", "melt and quench of the film with PET-MAD, 16 runs (147 atoms): 2,360 to 4,564 s each on 4 vCPUs (AMD EPYC).", "relaxation of the sheet on the film with PET-MAD and D3, 16 runs (183 atoms): 611 to 953 s each on 4 vCPUs (AMD EPYC).", "r²SCAN+rVV10 relaxation of the stack in our DFT code, 16 runs (183 atoms): 59 to 314 s each on 16 vCPUs (AMD EPYC)."]}